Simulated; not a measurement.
{"formula": "K2PmInCl6", "space_group": "R3", "property": "refractive index and optical absorption", "method": {"name": "r²SCAN+rVV10 by independent particles, moved to HSE06's gap, without excitons, local fields, phonons or spin–orbit coupling", "program": "our DFT code", "known_error": "We have no test with 4f electrons held in the core, and in our tests on 54 other crystals with direct gaps over 1.2 eV, it missed the refractive index measured below the gap by 3% on average."}, "notes": ["The 4f electrons of Pm are held in the core, so every transition from or to them is missing, and the real crystal can absorb light below these onsets.", "Spin–orbit coupling, which is left out, may lower the onsets.", "The onsets rest on HSE06's gap, which is too narrow in such halides, and leave out excitons, which lower a real edge and so take back part of that error. In our tests on five, that gap lay from 1.5 eV under the measured edge of absorption to 0.3 above it.", "Coordinates of k are in the reciprocal axes of the conventional cell.", "The remaining notes are on the crystal's structure and ground state.", "Pm is calculated as trivalent, with its 4f electrons held in the core, so their moment and levels are left out. Its PAW file is pslibrary's, regenerated with an added f projector that was set by agreement with VASP.", "The gap in r²SCAN+rVV10 is usually too narrow, but the 4f levels that are left out, above all Pr's and Tb's, can really lie inside a wide gap, and make the real one narrower still."], "structure": {"cell": {"a": 7.726, "c": 19.123}, "sites": [["K", "3a", 0, 0, 0], ["K", "3a", 0, 0, 0.4853], ["Pm", "3a", 0, 0, 0.7008], ["In", "3a", 0, 0, 0.2137], ["Cl", "9b", 0.0102, 0.3897, 0.4393], ["Cl", "9b", 0.062, 0.6721, 0.2768]], "relaxed_in": "r²SCAN+rVV10", "starting_structure": "a calculated one from the Alexandria database"}, "values": {"refractive_index_at_long_wavelengths": 1.73, "electronic_permittivity": 3.01, "refractive_index_at_589_nm": 1.78, "refractive_index_at_589_nm_by_polarisation": {"across c": 1.78, "along c": 1.77}, "birefringence_at_long_wavelengths": 0.013, "birefringence_at_589_nm": 0.011, "abbe_number": 22, "onset_of_direct_absorption_at_1_per_μm_eV": 4.48, "onset_above_band_gap_eV": 0.04, "onset_of_direct_absorption_at_10_per_μm_eV": 4.53, "direct_absorption_at_589_nm_per_μm": 0, "efficiency_of_an_ideal_solar_cell_0.5_μm_thick_by_direct_absorption_percent": 0.0}, "ground_state": {"method": "r²SCAN+rVV10", "program": "our DFT code", "energy_above_hull_meV_per_atom": 87, "magnetic_order_without_4f_moments": "none"}, "notes_on_the_results": {"notes": ["Every transition is moved up by 0.63 eV, which makes the least direct gap 4.48 eV, as in HSE06. The band gap in HSE06 is 4.44 eV, and without phonons nothing is absorbed between the two.", "The transition across r²SCAN+rVV10's least direct gap, at the zone-boundary point k = (0, 0, 1.5), is weak: its Kane energy 2|p|²/m is 0.63 eV, as a mean over polarisations (0.00 across c and 1.9 along c). The first transition at that point whose mean Kane energy is 1 eV or more lies 0.17 eV higher. But absorption is strong just above that gap, so the transition across the least direct gap doesn't describe the edge.", "Up to 11 eV, the mean ε₂, smoothed by 0.1 eV, has peaks of 3.5 at 4.8 eV, 1.9 at 5.8 eV, 4.1 at 7.0 eV and 2.9 at 10.5 eV."]}, "run_times": {"this_property": ["Our DFT code, HSE06 single point with band energies (10 atoms, 16 k-points, bands at 6 k-points): 51 s on 16 vCPUs (AMD EPYC).", "Our DFT code, r²SCAN+rVV10 single point with independent-particle optics (10 atoms, 4×4×4 k-mesh, 105 bands, k·p interpolation between the k-points): 26 s on 4 vCPUs (AMD EPYC).", "Our DFT code, r²SCAN+rVV10 single point with independent-particle optics (10 atoms, 4×4×4 k-mesh, 1 k-point for the optics, 33 empty bands): 20 s on 4 vCPUs (AMD EPYC).", "Together these used 17 vCPU-minutes."]}}